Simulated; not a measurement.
{"formula": "MgCdGe2P4", "space_group": "I-4", "property": "Seebeck coefficient against doping and temperature", "of": {"carriers": "holes"}, "method": {"name": "Boltzmann equation at a constant relaxation time, on r²SCAN's bands with spin–orbit coupling", "program": "The DFT code and BoltzTraP2 26.3.1"}, "notes": ["BoltzTraP2 interpolated the bands from 467 k-points that symmetry leaves distinct, and misses further points near the edges by about 2 meV.", "Each mass is that of one parabolic band with as many holes and the same conductivity or Seebeck coefficient.", "The values without an axis are for grains of all orientations side by side.", "While one sign of carrier conducts, the coefficient depends on how the relaxation time changes with energy, and not on its length. The second set of values has scattering in proportion to the density of states, which in doped crystals missed measurements by more, nearly always falling short, and sometimes had the wrong sign.", "Doping only moves the Fermi level in the static crystal's bands, which is crude at 10²¹ per cm³. Phonon drag and polarons are left out, and whether the crystal can be so doped or so heated isn't calculated.", "The remaining notes are on the crystal's structure and ground state.", "The gap in r²SCAN is typically 20 to 30% too narrow, by our tests."], "caution": "Some of these results are doubtful; see the notes after them.", "structure": {"cell": {"a": 5.76, "c": 10.725}, "sites": [["Mg", "2a", 0, 0, 0], ["Cd", "2c", 0, 0.5, 0.25], ["Ge", "2b", 0, 0, 0.5], ["Ge", "2d", 0, 0.5, 0.75], ["P", "8g", 0.218, 0.2529, 0.6233]], "relaxed_in": "r²SCAN", "starting_structure": "a calculated one from the Open Quantum Materials Database"}, "values": {"net_doping_per_cm3": [1e+18, 1e+19, 1e+20, 1e+21], "seebeck_coefficient_microvolt_per_K": {"300 K": [454, 276, 150, 62], "600 K": [627, 431, 252, 114], "900 K": [709, 511, 319, 152]}, "seebeck_coefficient_with_scattering_by_density_of_states_microvolt_per_K": {"300 K": [318, 140, 51, 12], "600 K": [472, 279, 120, 31], "900 K": [568, 371, 189, 58]}, "seebeck_coefficient_by_axis_microvolt_per_K": {"a": {"300 K": [476, 293, 152, 62], "600 K": [632, 436, 253, 114], "900 K": [710, 513, 320, 152]}, "c": {"300 K": [425, 251, 147, 62], "600 K": [618, 423, 250, 113], "900 K": [706, 508, 318, 151]}}, "conductivity_over_relaxation_time_1e18_per_ohm_m_s": {"300 K": [0.056, 0.54, 4.8, 38], "600 K": [0.045, 0.45, 4.2, 34], "900 K": [0.037, 0.37, 3.6, 30]}, "conductivity_over_relaxation_time_by_axis_1e18_per_ohm_m_s": {"a": {"300 K": [0.049, 0.48, 4.7, 36], "600 K": [0.043, 0.43, 4.1, 33], "900 K": [0.035, 0.35, 3.5, 29]}, "c": {"300 K": [0.072, 0.65, 4.9, 41], "600 K": [0.049, 0.48, 4.5, 36], "900 K": [0.039, 0.39, 3.8, 31]}}, "undoped_seebeck_coefficient_microvolt_per_K": {"900 K": -211}, "undoped_seebeck_coefficient_with_scattering_by_density_of_states_microvolt_per_K": {"900 K": 93}, "undoped_seebeck_coefficient_by_axis_microvolt_per_K": {"a": {"900 K": -219}, "c": {"900 K": -195}}, "undoped_conductivity_over_relaxation_time_1e18_per_ohm_m_s": {"900 K": 0.00026}, "undoped_conductivity_over_relaxation_time_by_axis_1e18_per_ohm_m_s": {"a": {"900 K": 0.00025}, "c": {"900 K": 0.00027}}, "undoped_carriers_of_each_sign_per_cm3": {"900 K": 2900000000000000.0}, "fermi_level_below_the_valence_band_top_eV": {"300 K": [-0.06, 0.01, 0.09, 0.25], "600 K": [-0.21, -0.09, 0.05, 0.23], "900 K": [-0.39, -0.22, -0.03, 0.19]}, "conductivity_mass_in_electron_masses": {"300 K": [0.5, 0.53, 0.59, 0.75], "600 K": [0.63, 0.63, 0.66, 0.82], "900 K": [0.77, 0.77, 0.79, 0.95]}, "seebeck_mass_in_electron_masses": {"300 K": [0.74, 0.84, 1.3, 2.1], "600 K": [1.4, 1.4, 1.6, 2.1], "900 K": [1.8, 1.8, 1.8, 2.1]}, "highest_power_factor_over_relaxation_time_1e10_W_per_m_K2_s": {"300 K": 15, "600 K": 45, "900 K": 69}, "doping_at_that_power_factor_per_cm3": {"300 K": 1e+21, "600 K": 9e+20, "900 K": 1e+21}, "seebeck_coefficient_at_that_power_factor_microvolt_per_K": {"300 K": 62, "600 K": 120, "900 K": 154}, "with_a_coefficient_of_at_least_100_microvolt_per_K": {"highest_power_factor_over_relaxation_time_1e10_W_per_m_K2_s": {"300 K": 14}, "doping_at_that_power_factor_per_cm3": {"300 K": 3e+20}, "seebeck_coefficient_at_that_power_factor_microvolt_per_K": {"300 K": 100}}, "gap_of_these_bands_eV": 1.75}, "ground_state": {"method": "r²SCAN", "program": "dft", "energy_above_hull_meV_per_atom": 0, "magnetic_order": "none"}, "notes_on_the_results": {"notes": ["The bands have a gap of 1.75 eV, against a gap of 1.76 eV without spin–orbit coupling.", "Within 0.3 eV of their top, the valence bands have maxima at Γ (one valley), at Γ (one valley, 0.15 eV lower) and at Γ (one valley, 0.21 eV lower).", "The undoped values hang on the gap, and the coefficient above all on the assumption that electrons and holes have the same relaxation time. At 900 K the two sets disagree even in its sign, so the bands alone don't settle it. At 900 K they hold only for a perfect crystal, since a real one's defects can outnumber so few carriers. At 900 K the coefficient can be tens of μV/K off, since the sums count no state over 18 kT from the Fermi level. At 300 and 600 K the gap is too wide for the sums to give them.", "The highest power factor is sought among the dopings of 10¹⁷ to 10²¹ per cm³ that give the coefficient the carriers' own sign, and leave the Fermi level within 0.5 eV of the gap. At 300 K it is still rising at one of those limits. At 300 K its coefficient is under 100 μV/K in size, so the carriers' own conduction of heat would leave a poor thermoelectric."], "on_the_method": {"known_error": "In our only tests with gaps over 1 eV in r²SCAN, on three oxides and TiCoSb, whose gaps reach 2.2 eV, it fell short of all 14 measured coefficients, typically by a third."}}, "run_times": {"this_property": ["r²SCAN+SOC single point with band energies, 4 runs (8 atoms, 4×4×4 k-mesh): from 13 s (bands at 33 k-points) to 48 s (bands at 260 k-points) on 16 vCPUs (AMD EPYC), summing to 1.9 min.", "BoltzTraP2, band interpolation and Boltzmann transport (8 atoms, 18 bands, 467 irreducible k-points): 25 s on 4 vCPUs (AMD EPYC).", "BoltzTraP2, band interpolation and search for valleys (8 atoms, 18 bands, 467 irreducible k-points): 20 s on 4 vCPUs (AMD EPYC).", "Together these used 34 vCPU-minutes."]}}